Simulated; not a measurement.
{"formula": "Ca4Al6CrO16", "space_group": "I-4", "property": "piezoelectric response", "method": {"name": "r²SCAN, from the Berry phases and stresses of strained cells, the Born charges and the vibrations at Γ, at 0 K", "program": "dft", "known_error": "In our tests of r²SCAN on three crystals like wurtzite, d₃₃ was 2 to 20% from the measured one, and a soft crystal's coefficients, or those whose electrons' and atoms' parts largely cancel, can be much further off."}, "notes": ["The coefficients are the independent ones of one domain, in Voigt's notation, with x along a and y in the plane of a and b. e is for a held strain, and d for a free crystal. Both change sign in the inverted crystal.", "The remaining notes are on the crystal's structure and ground state.", "In a chromate or an alkali metal's vanadate, the gap in r²SCAN can be too wide, as four were by 15 to 23% in our tests."], "caution": "Some of these results are doubtful; see the notes after them.", "values": {"largest_longitudinal_e_C_per_m2": null, "largest_longitudinal_d_pC_per_N": null, "largest_shear_d_pC_per_N": null, "size_of_hydrostatic_d_pC_per_N": null, "largest_longitudinal_g_mV_m_per_N": null, "largest_thickness_coupling_k2_percent": null, "largest_shear_thickness_coupling_k2_percent": null, "largest_clamped_film_e31f_C_per_m2": null, "largest_harvesting_figure_GPa": null, "e_C_per_m2": null, "d_pC_per_N": null}, "structure": {"cell": {"a": 9.233, "c": 9.385}, "sites": [["Ca", "8g", 0.2078, 0.2608, 0.0246], ["Al", "2a", 0, 0, 0], ["Al", "2b", 0, 0, 0.5], ["Al", "8g", 0.0142, 0.2482, 0.7449], ["Cr", "2c", 0, 0.5, 0.25], ["O", "8g", -0.0135, 0.6446, 0.1493], ["O", "8g", 0.0229, 0.8419, 0.9042], ["O", "8g", 0.0692, 0.1484, 0.5963], ["O", "8g", 0.1481, 0.6647, 0.7039]], "relaxed_in": "r²SCAN", "starting_structure": "a calculated one from the Materials Project"}, "ground_state": {"method": "r²SCAN", "program": "dft", "energy_above_hull_meV_per_atom": 22, "magnetic_order": "none"}, "notes_on_the_results": {"notes": ["The numbers that follow are only as calculated, and are too unsure to count as results. A small error in the forces would change the coefficients e by more than a quarter, mostly through the vibration at 34 cm⁻¹. That vibration's kinetic energy is 68% O and 22% Ca.", "Piezoelectric stress coefficients, with x along a and y in the plane of a and b: e₁₄ = 0.40, e₁₅ = −0.18, e₃₁ = −0.12 and e₃₆ = 0.28 C/m². Strain coefficients, for a free crystal, as calculated but too unsure to count: d₁₄ = 10.8, d₁₅ = −5.0, d₃₁ = −2.2 and d₃₆ = 6.5 pC/N.", "Elastic constants, with the atoms free and no field: C₁₁ = 108, C₁₂ = 57.5, C₁₃ = 66.0, C₃₃ = 116, C₄₄ = 36.6, C₆₆ = 42.5 and C₁₆ = −1.2 GPa.", "The longitudinal e is largest in size along (x, y, z) = (0.44, 0.69, 0.58), at +0.45 C/m². Of that, −0.02 comes from the electrons with the atoms held, and +0.47 from the atoms' shifts, to which the vibration at 34 cm⁻¹ (68% O and 22% Ca, by kinetic energy) gives +0.24.", "The coupling k² of a plate's longitudinal thickness vibration is too unsure to count as a result, since a strain or a vibration is so soft that a small error in its stiffness would change it by more than a quarter. A shear thickness vibration's k² is too unsure to count as a result, since a small error in the forces would change it by more than a quarter.", "A clamped film's transverse coefficient e₃₁,f is too unsure to count as a result, since a small error in the forces would change it by more than a quarter.", "The strain coefficients d are too unsure to count one by one, since together they would change by more than a quarter with C₁₁, C₂₂, … C₆₆ each 1 GPa stiffer and the vibrations stiffer by their likely error. Most of that change comes from the vibrations, the lowest of which is at 34 cm⁻¹. So stiffened, the largest longitudinal d would be 4.0 pC/N, a plate's largest voltage coefficient g would be 58.4 mV m/N and the largest shear coefficient would be 7.0 pC/N. The crystal isn't polar, so an equal pressure on all sides gives no polarisation.", "Those oversensitive figures came out as follows: the longitudinal k² 2.2%, the shear k² 6.9%, e₃₁,f 0.47 C/m², e₃₁,f²/ε 3.1 GPa, the largest longitudinal d 6.1 pC/N, a plate's largest g 80.9 mV m/N and the largest shear coefficient 11.9 pC/N."]}, "run_times": {"this_property": ["r²SCAN DFPT Γ-point phonons, permittivity and Born charges with their ground state (27 atoms, 3×3×3 k-mesh, further k-points of its own for the field's response): 52 s on 16 vCPUs (AMD EPYC).", "r²SCAN single point with Berry-phase polarisation, 4 runs (27 atoms, 3×3×3 k-mesh): 17 to 29 s each on 4 vCPUs (AMD EPYC), summing to 93 s.", "r²SCAN single point with Berry-phase polarisation (27 atoms, 3×3×3 k-mesh): 10 s on 16 vCPUs (AMD EPYC).", "Together these used 23 vCPU-minutes."]}}